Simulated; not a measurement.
{"formula": "Mg2Pd4AuBi", "space_group": "R-3m", "property": "relaxed structure and formation energy", "method": {"name": "r²SCAN", "program": "dft", "known_error": "On alloys and other crystals with few anions or none in our tests, it missed measured formation enthalpies by 0.05 eV per atom and volumes by 1.5% on average. Its competing phases and elements may have used any of our builds. Put on one zero, their energies agreed within 0.13 meV per atom in nine of ten, but about one magnetic run in fifty ended in another state."}, "notes": ["A learned potential took the relaxation's first steps, and DFT finished it. No distortion of lower symmetry was looked for, except any that an order of spins or orbitals brings, so the crystal may be unstable against one.", "The values with spin–orbit coupling rest on a further run, with no atom moved. All the others leave it out. In our tests on four compounds of Pb, formation energies lay 0.12 eV per atom below measured enthalpies on average without the coupling, and 0.03 below with it.", "The hull is built from a list of measured and predicted phases of these elements, in the same method. Most of those were relaxed by a learned potential and then loosely by DFT, which in a few left the potential's cell as it was.", "In our tests the cohesive energies of 22 transition metals missed by 0.4 eV per atom on average, and a compound carries its elements' errors in proportion.", "Without spin–orbit coupling, which lowers free atoms of Tl, Pb, Bi and Po, the cohesive energy is too high.", "The states at the Fermi level are averaged over about 0.1 eV.", "A label such as Pd1 counts that element's sites, in the structure's order.", "Our list of phases has no other structure of this formula, so none was compared."], "caution": "Some of these results are doubtful; see the notes after them.", "structure": {"cell": {"a": 4.553, "c": 22.81}, "sites": [["Mg", "6c", 0, 0, 0.2584], ["Pd", "6c", 0, 0, 0.1217], ["Pd", "6c", 0, 0, 0.3761], ["Au", "3a", 0, 0, 0], ["Bi", "3b", 0, 0, 0.5]], "relaxed_in": "r²SCAN", "before_relaxation": {"source": "a calculated one from the Alexandria database", "space_group": "R-3m", "cell": {"a": 4.616, "c": 22.793}, "sites": [["Mg", "6c", 0, 0, 0.2572], ["Pd", "6c", 0, 0, 0.1235], ["Pd", "6c", 0, 0, 0.3755], ["Au", "3a", 0, 0, 0], ["Bi", "3b", 0, 0, 0.5]]}}, "values": {"formation_energy_eV_per_atom": -0.47, "energy_above_hull_meV_per_atom": 62, "cohesive_energy_eV_per_atom": 3.66, "band_gap_eV": 0.0, "states_at_fermi_level_per_eV_per_atom": 0.35, "unenhanced_sommerfeld_coefficient_mJ_per_K2_per_mol_of_atoms": 0.83, "density_g_per_cm3": 10.71, "volume_Å3_per_atom": 17.06, "magnetic_order": "none", "formation_energy_with_spin_orbit_eV_per_atom": -0.448, "band_gap_with_spin_orbit_eV": 0.0, "states_at_fermi_level_with_spin_orbit_per_eV_per_atom": 0.36, "dimensions_of_bonding": 3, "is_polar": false, "nearest_neighbours_Å": {"Mg–Pd": 2.68, "Pd–Au": 2.78, "Pd–Bi": 2.82}, "neighbours": {"Mg": "8 Pd at 2.68 to 3.12 Å and 3 Au at 3.14 Å", "Pd1": "1 Au at 2.78 Å, 3 Bi at 2.82 Å, 4 Mg (3 at 2.84 and 1 at 3.12 Å) and 6 Pd (3 at 3.19 and 3 at 3.33 Å)", "Pd2": "4 Mg (1 at 2.68 and 3 at 2.73 Å), 3 Au at 2.80 Å, 1 Bi at 2.83 Å and 6 Pd (3 at 3.19 and 3 at 3.27 Å)", "Au": "8 Pd (2 at 2.78 and 6 at 2.80 Å) and 6 Mg at 3.14 Å", "Bi": "8 Pd (6 at 2.82 and 2 at 2.83 Å) [cube]"}, "shortest_distances_of_other_pairs_Å": {"Mg–Bi": 3.36}, "lowest_mixture_of_other_formulas": [{"formula": "Mg5Pd6Au", "space_group": "Immm", "share_of_atoms": 0.273, "formation_energy_eV_per_atom": -0.671, "structure_is_from": "Alexandria"}, {"formula": "Mg2Pd3Au3", "space_group": "Pmmm", "share_of_atoms": 0.273, "formation_energy_eV_per_atom": -0.554, "structure_is_from": "OQMD"}, {"formula": "Mg2Pd5Bi", "space_group": "Pbam", "share_of_atoms": 0.273, "formation_energy_eV_per_atom": -0.527, "structure_is_by_analogy": true}, {"formula": "PdBi", "space_group": "P6_3/mmc", "share_of_atoms": 0.182, "formation_energy_eV_per_atom": -0.298, "structure_is_from": "the Materials Project"}], "energy_above_that_mixture_meV_per_atom": 62}, "notes_on_the_results": {"notes": ["In a separate calculation of its elastic constants at 0 K, a strain lowered the structure's energy, so it came out mechanically unstable. These values are for it undistorted.", "The formation energy is relative to hcp Mg, fcc Pd (ferromagnetic in r²SCAN, unlike the real metal; the moments lower that metal by about 10 meV per Pd atom), fcc Au and rhombohedral Bi.", "No lower state came from starting with parallel spins."]}, "run_times": {"relaxation_and_ground_state": ["The learned potential PET-MAD, first guess at the structure, which DFT may not use (8 atoms): 10 s on 4 vCPUs (Intel Xeon).", "r²SCAN single point, 5 runs (8 atoms): from 8 s (64 k-points, spin-polarised) to 19 s (864 k-points) on 4 vCPUs (AMD EPYC), summing to 61 s.", "r²SCAN relaxation (8 atoms, 256 k-points, 6 steps): 19 s on 4 vCPUs (AMD EPYC).", "r²SCAN relaxation (8 atoms, 864 k-points, 4 steps): 11 s on 16 vCPUs (AMD EPYC).", "r²SCAN single point with band energies (8 atoms, 392 k-points, bands at 180 k-points): 10 s on 16 vCPUs (AMD EPYC).", "r²SCAN single point with density of states (8 atoms, 196 k-points, 1,568-point k-mesh for the density of states): 23 s on 4 vCPUs (AMD EPYC).", "r²SCAN+SOC single point with density of states (8 atoms, 196 k-points, 1,568-point k-mesh for the density of states): 19 s on 16 vCPUs (AMD EPYC).", "Together these used 18 vCPU-minutes."]}}